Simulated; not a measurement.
{"formula": "Ba2PtP2", "space_group": "C2/m", "property": "optical response and colour of a metal", "method": {"name": "r²SCAN+rVV10", "program": "dft", "known_error": "In our tests on 21 metals, its reflectance near 633 nm missed the measured one by 4 percentage points in the median, but by 19 to 28 in copper, TiN and AuAl₂, and in an earlier test by 38 in VN."}, "notes": ["The spectrum is that of independent particles, without local fields or spin–orbit coupling. The free electrons' damping isn't calculated, but taken as 0.1 eV. The transitions between bands are smeared by 0.1 eV, and their lifetimes, which would smooth peaks and dips, are left out.", "A reflectance is a flat surface's at normal incidence, and the colour is that of its mirror reflection in daylight. They and ε are means over polarisations. The film is free-standing and has that mean ε, and the sunlight is AM1.5G. The sphere is far smaller than the wavelength, and a value for a range is a mean over photon energy.", "The lowest plasmon is taken as the first energy at which ε₁ rises through zero with an ε₂ under 2, or under 5 if that zero is sharp. The strongest peak of energy loss can lie far higher. Over 8 eV ε₁ often grazes zero, so the plasmon can be many eV wide, and another zero could have counted. Its energy hasn't been tested against measurement."], "values": {"unscreened_plasma_energy_of_free_electrons_eV": 2.3, "least_unscreened_plasma_energy_over_polarisations_eV": 0.88, "polarisation_of_plasmon_and_onset": "in the direction in which the crystal conducts best", "lowest_plasmon_eV": 11.67, "interband_onset_eV": null, "reflectance_percent": {"450 nm": 34, "550 nm": 33, "633 nm": 33, "650 nm": 35}, "permittivity_at_633_nm": {"ε1": 4.1, "ε2": 7.9}, "interband_ε2": {"0.5 eV": 14, "0.75 eV": 12, "1 eV": 11, "1.25 eV": 9.8, "1.5 eV": 15, "2 eV": 7.6, "3 eV": 7.8, "5 eV": 6.2}, "colour_CIELAB": {"L*": 64, "a*": 1, "b*": -1, "C*": 1}, "sunlight_absorbed_by_an_opaque_piece_percent": 61, "daylight_through_a_10_nm_film_percent": 47, "width_of_hyperbolic_range_eV": 0.12, "absorption_of_a_small_sphere_in_water_um2_per_um3": {"400 to 700 nm": 15, "700 to 1350 nm": 7.3}, "mean_interband_ε2_from_800_to_2500_nm": 12}, "structure": {"cell": {"a": 11.889, "b": 4.148, "c": 11.209, "beta": 107.36}, "sites": [["Ba", "4i", 0.0868, 0, 0.403], ["Ba", "4i", 0.2971, 0, 0.859], ["Pt", "4i", 0.4327, 0, 0.1726], ["P", "4i", 0.0319, 0, 0.9131], ["P", "4i", 0.3535, 0, 0.3471]], "relaxed_in": "r²SCAN+rVV10", "starting_structure": "a guess, made by putting other elements into a known structure and scaling its cell"}, "ground_state": {"method": "r²SCAN+rVV10", "program": "dft", "energy_above_hull_meV_per_atom": 77, "magnetic_order": "none"}, "notes_on_the_results": {"notes": ["The free electrons' plasma energy is 2.30 eV (3.7 along b, 1.2 at 22° from a and 0.9 at 40° from c). The plasmon is given for light polarised in the direction in which the crystal conducts best. That polarisation's ε₁ first rises through zero at 1.54 eV, but with an ε₂ of 7.1 that is too damped to count as a plasmon. The lowest zero that is sharp, or has little loss, is the plasmon at 11.67 eV.", "Up to 8 eV, the mean ε₂ of the transitions between bands has local peaks of 14 at 0.6 eV and 16 at 1.5 eV. For light polarised in the direction in which the crystal conducts best, the ε₂ of the transitions between bands is already over 1 at 0.3 eV, the lowest energy that is looked at, so no onset is given. A clear window, in which it stays under 1 just above the plasmon, is looked for only where the plasmon lies under 5 eV.", "At 633 nm, by axis, ε is 1.6 + 11i at 13° from c, 3.0 + 6.7i along b and 7.7 + 5.9i at 30° from a. Depending on the polarisation, the reflectance runs from 29 to 41%, a contrast of 12 points.", "The absorption of a small sphere of it in water has no strong, clear peak between 0.5 and 5 eV, but rises to 47 μm² per μm³ by 5 eV. The sphere's plasmon needs ε₁ near −3.5 and a small ε₂.", "From 0.3 eV, the lowest energy that is looked at, to 0.42 eV the crystal is hyperbolic: ε₁ is negative for one polarisation and positive for another, and in both larger in size than ε₂. The loss matters least at 0.32 eV, where ε is −90 + 52i along b and 17 + 9.1i along c. Its upper end is set by the negative ε₁, and just beyond it ε is −41 + 43i along b."]}, "run_times": {"this_property": ["r²SCAN+rVV10 single point with independent-particle optics (10 atoms, 240 k-points, 103 empty bands): 8.3 min on 16 vCPUs (AMD EPYC)."]}}